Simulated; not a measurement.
{"formula": "ZrPtSn", "space_group": "F-43m", "property": "surface energy and band edges", "of": {"face": "(1 0 0)", "terminations": ["Pt, with ZrSn at 1.59 Å beneath it as cut", "ZrSn, with Pt at 1.59 Å beneath it as cut"]}, "method": {"name": "r²SCAN on a slab, with HSE06 for the band edges that are marked so", "program": "dft", "known_error": "In our tests on ten faces, ionisation energies were on average 0.4 eV off in HSE06 and 0.8 in r²SCAN, and up to 1.1 and 1.7 too low (MgO), and seven faces' affinities 0.3 and 0.4 eV off on average, and up to 0.9 and 1.2; the surface energy is untested."}, "notes": ["The band edges given are the crystal's own.", "The surface stress is rough: in our test on one face of a metal, it went from 0.8 to 1.9 N/m with the mesh and the thickness.", "The cut breaks 9.8 Pt–Sn (2.76 Å), 9.8 Zr–Pt (2.76 Å) and 9.8 Zr–Sn (3.19 Å) bonds per nm², for the two new faces together.", "The slab's two sides differ, so its energy and stress are their means, and any pair of numbers is in the order of the terminations.", "The slab is bare and stoichiometric. A learned potential (PET-OMat) chose its cut and starting positions, from which r²SCAN relaxed it, with its middle held. A reconstruction may have been missed.", "The remaining notes are on the crystal's structure and ground state.", "In an intermetallic compound, boride, carbide or silicide of a transition metal, the gap in r²SCAN can be too wide as well as too narrow.", "With spin–orbit coupling a gap in r²SCAN is usually too narrow, so it needn't be nearer the real one than the gap without."], "caution": "Some of these results are doubtful; see the notes after them.", "values": {"mean_surface_energy_J_per_m2": 2.02, "ionisation_energy_eV": [5.0, 4.41], "electron_affinity_eV": [3.88, 3.29], "ionisation_energy_hse06_eV": [5.03, 4.55], "electron_affinity_hse06_eV": [3.72, 3.25], "work_function_eV": [4.23, 3.64], "mean_tensile_surface_stress_averaged_over_directions_N_per_m": 1.5, "outer_atoms_move_out_from_slab_middle_A": [{"Pt": -0.23}, {"Zr": -0.07, "Sn": 0.12}]}, "structure": {"cell": {"a": 6.378}, "sites": [["Zr", "4a", 0, 0, 0], ["Pt", "4c", 0.25, 0.25, 0.25], ["Sn", "4b", 0.5, 0.5, 0.5]], "relaxed_in": "r²SCAN", "starting_structure": "a calculated one from the Materials Project", "slab": {"atoms": 21, "thickness_A": 22.3, "surface_cell": {"a": 4.51, "b": 4.51, "gamma": 90.0}}}, "ground_state": {"method": "r²SCAN", "program": "dft", "energy_above_hull_meV_per_atom": 0, "magnetic_order": "none"}, "notes_on_the_results": {"notes": ["The slab has next to no gap, because its faces have states of their own or charge passes between them. Moments or a larger reconstruction could open a gap and lower the energy.", "HSE06 was run on a mesh that is coarse for a slab with no gap, so its band edges are less sure.", "The values leave out spin–orbit coupling, which takes the crystal's gap from 1.12 to 0.98 eV, and can move both band edges.", "Another cut of this face gives 1.94 J/m²."]}, "run_times": {"this_property": ["The learned potential PET-OMat, first guess at the structure, which DFT may not use (3 atoms): 11 s on 4 vCPUs (AMD EPYC).", "The learned potential PET-OMat, screening and relaxations of candidate slabs, 3 runs (at most 128 atoms): from 28 s (1 face) to 96 s (8 faces) on 16 vCPUs (AMD EPYC), summing to 2.7 min.", "r²SCAN single point, 16 runs: from 5 s (3 atoms, 175 k-points) to 2.7 min (21 atoms, 108 k-points, cell with vacuum) on 4 vCPUs, summing to 9.1 min.", "r²SCAN single point, 5 runs (cell with vacuum): from 26 s (15 atoms, 144 k-points) to 71 s (30 atoms, 108 k-points) on 16 vCPUs (AMD EPYC), summing to 3.6 min.", "r²SCAN relaxation in a fixed cell, 5 runs (cell with vacuum): from 20 s (12 atoms, 16 k-points, 5 steps) to 1.8 min (21 atoms, 48 k-points, 4 steps) on 4 vCPUs (Intel Xeon), summing to 5.0 min.", "r²SCAN relaxation in a fixed cell, 5 runs (cell with vacuum): from 10 s (18 atoms, 25 k-points, 5 steps) to 48 s (30 atoms, 48 k-points, 4 steps) on 16 vCPUs (AMD EPYC), summing to 2.7 min.", "r²SCAN single point with band energies, 4 runs (cell with vacuum): from 12 s (18 atoms, 49 k-points, bands at 12 k-points) to 87 s (30 atoms, 108 k-points, bands at 22 k-points) on 16 vCPUs (AMD EPYC), summing to 3.5 min.", "r²SCAN single point with band energies, 2 runs (3 atoms, bands at 1 k-point): 5 s (6×6×6 k-mesh) and 5 s (5×5×5 k-mesh) on 4 vCPUs (AMD EPYC).", "HSE06 single point (3 atoms, 6×6×6 k-mesh): 8 s on 16 vCPUs (AMD EPYC).", "HSE06 single point, 4 runs (cell with vacuum): from 21 s (12 atoms, 16 k-points) to 91 s (21 atoms, 20 k-points) on 16 vCPUs (AMD EPYC), summing to 3.8 min.", "Together these used 5.3 vCPU-hours.", "These runs were for 4 cuts of its faces together."]}}